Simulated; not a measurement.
{"formula": "SrZnZr2N4", "space_group": "Cmcm", "property": "band gap", "method": {"name": "HSE06, without phonons or spin–orbit coupling, but for the values that name the coupling", "program": "dft", "known_error": "In our tests on 150 semiconductors to which it gave 1 to 4 eV, HSE06 missed the measured gap by 0.3 eV on average, and was up to about 1 eV too narrow in ionic ones."}, "notes": ["HSE06's band edges were sought on its k-mesh, at points where the ground state's bands lie at or near their edges, and where its own levels pointed to a narrower gap. So a place that symmetry doesn't fix is usually taken from those bands, and is only rough.", "Coordinates of k are in the reciprocal axes of the conventional cell."], "structure": {"cell": {"a": 3.337, "b": 11.156, "c": 11.393}, "sites": [["Sr", "4c", 0, 0.1013, 0.25], ["Zn", "4c", 0, 0.835, 0.25], ["Zr", "8f", 0, 0.366, 0.0504], ["N", "4a", 0, 0, 0], ["N", "4c", 0, 0.4302, 0.25], ["N", "8f", 0, 0.2589, 0.6032]], "relaxed_in": "r²SCAN", "starting_structure": "a calculated one from the Alexandria database"}, "values": {"band_gap_eV": 1.43, "gap_type": "indirect", "valence_top_at": "Γ", "conduction_bottom_at": "zone-boundary point k = (0, 1, 0)", "least_direct_gap_eV": 1.6, "least_direct_gap_at": "near k = (0, 1, 0.17)", "band_gap_with_spin_orbit_eV": 1.43}, "ground_state": {"method": "r²SCAN", "program": "dft", "energy_above_hull_meV_per_atom": 0, "band_gap_eV": 0.86, "magnetic_order": "none"}, "notes_on_the_results": {"notes": ["Spin–orbit coupling doesn't change the gap in r²SCAN on this structure, and so is taken not to change HSE06's."]}, "run_times": {"this_property": ["HSE06 single point with band energies (16 atoms, 96 k-points, bands at 2 k-points): 38 s on 16 vCPUs (AMD EPYC).", "r²SCAN+SOC single point with band energies (16 atoms, 80 k-points, with a search for the band edges over many further k-points): 25 s on 16 vCPUs (AMD EPYC).", "Together these used 17 vCPU-minutes.", "Of these, the runs added for a study of the band edges with spin–orbit coupling (methods run: r²SCAN+SOC) used 6.7 vCPU-minutes.", "A calculation may also rest on runs that weren't added for it."]}}